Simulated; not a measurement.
{"formula": "K3YF6", "space_group": "P2_1/c", "property": "the optical frequencies, with the atoms that move in each", "method": {"name": "lattice dynamics at Γ, starting from the crystal as relaxed in MS2", "program": "VASP 6.6.1", "run_in": "MS2", "as_run": ["VASP calculated the vibrations at Γ from displacements in MS2, for the relaxed crystal."], "in_general": "The harmonic frequencies at the zone centre of the primitive cell are calculated in the ground state's own method and magnetic order, for a metal or an insulator. They leave out the longitudinal shift, anharmonicity and the rest of the zone, so they can't show that a crystal is stable. Against 15 or more crystals' measurements, r²SCAN's and HSE06's highest frequency was typically 2 or 3% off, more if soft. Our DFT code gives the force constants, or VASP the forces on displaced atoms, from which our own scripts take them. The scripts impose the crystal's symmetry and the acoustic sum rule, and find the modes."}, "notes": ["VASP calculated the vibrations at Γ from displacements in MS2, for the relaxed crystal."], "values": {"lowest_optical_vibration_at_Γ_in_cm⁻¹": 35, "highest_vibration_at_Γ_without_the_longitudinal_shift_in_cm⁻¹": 459}, "structure": {"cell": {"a": 6.305, "b": 6.571, "c": 10.875, "beta": 124.25}, "sites": [["K", "2a", 0, 0, 0], ["K", "4e", 0.2227, 0.0537, 0.7423], ["Y", "2d", 0.5, 0, 0.5], ["F", "4e", 0.1719, 0.1797, 0.4496], ["F", "4e", 0.2494, 0.7339, 0.4221], ["F", "4e", 0.3966, 0.0642, 0.2763]], "relaxed_in": "MS2", "starting_structure": "a calculated one from the Materials Project"}, "notes_on_the_results": {"notes": ["Optical vibrations at Γ in cm⁻¹, each with the element that has the largest share of its kinetic energy: 35 (55% F), 40 (61% F), 45 (63% F), 55 (79% F), 71 (80% F), 75 (37% Y), 77 (75% K), 81 (38% K), 90 (62% K), 97 (69% F), 97 (61% F), 101 (62% F), 102 (87% K), 104 (71% K), 110 (53% K), 110 (52% K), 115 (68% K), 126 (48% F), 129 (73% F), 129 (65% K), 138 (71% K), 141 (53% K), 144 (76% K), 144 (70% K), 150 (53% F), 152 (54% F), 155 (51% F), 158 (51% F), 160 (45% K), 169 (58% K), 170 (45% F), 175 (44% K), 187 (73% F), 189 (71% F), 192 (90% F), 199 (63% F), 208 (100% F), 215 (55% F), 216 (87% F), 216 (100% F), 220 (95% F), 223 (58% F), 227 (51% F), 238 (99% F), 240 (74% F), 357 (100% F), 364 (75% F), 366 (100% F), 368 (74% F), 369 (100% F), 372 (74% F), 387 (72% F), 393 (99% F), 393 (74% F), 404 (69% F), 456 (100% F), 459 (100% F). In a polar crystal these are the transverse frequencies.", "Each element's frequency in cm⁻¹, if one of its atoms moved in every primitive cell, all in step, with the other atoms held, as a root mean square over sites and directions: K 134, Y 229 and F 251. The root mean square of all the frequencies at Γ, with the three acoustic ones as zero, is 220 cm⁻¹."]}, "run_times": {"this_calculation": ["VASP, MS2 forces in one displaced cell for Γ phonons, 36 runs (20 atoms, 24 k-points): 2.2 to 7.4 min each on 16 vCPUs, summing to 2.3 h."]}}